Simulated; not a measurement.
{"formula": "AgRhO2", "space_group": "R-3m", "property": "point defect", "of": {"defect": "Cd on Ag's site"}, "method": {"name": "r²SCAN supercell at one k-point, searched from several starting structures in PBEsol, relaxed in VASP, given its energies by single points in our DFT code, corrected for its size, and set against HSE06's band edges", "program": "VASP 6.6.1 for the supercells' structures, with our DFT code for their energies, our DFT code for the band edges and the permittivity, and pydefect 0.10.1 for the correction", "known_error": "Twenty donors' levels were 0.15 eV from measured ones on average, but the seven deeper than 0.1 eV were 0.4 off and the worst 1.4; formation energies were 0.5 eV off for Schottky and Frenkel pairs, nearly all in halides, and a like calculation of neutral oxygen vacancies was 0.8 eV off. All those tests but the oxygen vacancies' had VASP's energies for the supercells, and not our DFT code's. The cells weren't relaxed again in our DFT code, which would usually change the energies only slightly."}, "notes": ["Charges from +1 to −1 were calculated, in a supercell of 72 atoms whose images lie 9.9 Å apart. There, at one mean-value k-point, away from Γ, VASP relaxed seven defect structures with PBEsol, and then, with r²SCAN, the best at each charge that the defect held. A relaxation stops, often at its first step in the second functional, once it is predicted to gain under 4 meV more in the first or 8 meV in the second, and that gain is counted. One that runs out of steps may have up to 50 meV left. The size correction (after Kumagai and Oba) uses a static permittivity of 11.8 to 12.4 by axis.", "O₂ is taken as no richer than at 1000 K and 1 bar, and all else is at 0 K.", "Only the nearest neighbours are listed, so longer bonds may be left out.", "The remaining notes are on the crystal's structure and ground state.", "r²SCAN puts Cu's and Ag's filled d levels too high, so such a compound's gap is typically 0.8 to 1.5 eV too narrow, and can close."], "caution": "Some of these results are doubtful; see the notes after them.", "structure": {"cell": {"a": 3.075, "c": 18.684}, "sites": [["Ag", "3a", 0, 0, 0], ["Rh", "3b", 0, 0, 0.5], ["O", "6c", 0, 0, 0.1126]], "relaxed_in": "r²SCAN", "starting_structure": "a calculated one from the Materials Project"}, "values": {"host_band_gap_eV": 2.11, "stable_charges": [1, 0], "further_charges_may_be_stable": true, "transition_levels": [{"charges": "+1/0", "above_valence_band_eV": null, "below_conduction_band_eV": null}], "formation_energy_with_fermi_level_at_valence_band_top_eV": {"+1": 0.14, "0": null}, "formation_energy_with_fermi_level_in_mid_gap_eV": 1.19, "growth_for_these_energies": {"favours_the_defect": "most", "chemical_potentials_from_elements_at_0_K_eV": {"Cd": -1.6, "Ag": 0.0}, "in_equilibrium_with": ["elemental Ag", "solid CdRh₂O₄ from the Materials Project"]}, "unpaired_electrons": {"+1": 0, "0": 1}}, "ground_state": {"method": "r²SCAN", "program": "our DFT code", "energy_above_hull_meV_per_atom": 0, "magnetic_order": "none"}, "notes_on_the_results": {"notes": ["Aligned by the mean electrostatic potential, HSE06's valence-band top lies 0.87 eV below r²SCAN's, and its conduction-band bottom 0.42 eV above r²SCAN's, whose gap is 0.82 eV with the supercell's settings. Unless it is said below, a deep level stays put while those edges move, so its depth changes by that edge's shift.", "The formation energies and levels are from single points in our DFT code with r²SCAN, at the same k-point, on the structures that VASP relaxed: the perfect cell's and the defect's at charges of +1, 0 and −1. The elements' energies are our DFT code's too, as the chemical potentials are. The structures, the spins and the orbitals that decide which states count are VASP's. So are r²SCAN's own gap and band edges above.", "At a charge of 0 the electron has a wide orbital made of the band's own states, so that electron's energy is counted from the conduction-band bottom, and moves with it from r²SCAN to HSE06. It isn't clear whether one of its orbitals shifts with a band edge from r²SCAN to HSE06, which leaves its donor level (between 0.15 and 0.57 eV below the conduction-band bottom) unsettled.", "At a charge of +1, it has 2 O at 2.15 Å, where Ag had 2 O at 2.10 Å. At a charge of 0, with one unpaired electron, it has 2 O at 2.19 Å, where Ag had 2 O at 2.10 Å.", "This method has missed carriers that trap themselves on low-spin Co in its oxides, so it may miss one on Rh here, and a level near a band edge may in truth be deeper. At a charge of −1 the extra electrons spread widely from each of the search's usual starting structures that settled in PBEsol, whose conduction band lies too low. So two distorted starting structures were relaxed again at a k-point where that band lies 0.37 eV higher. None gave a settled structure with those electrons localised in the gap. A DX centre isn't ruled out.", "These numbers aren't settled, and are only for information. With the Fermi level at the valence-band top, the formation energy came out at 2.10 eV at a charge of 0. Counted from the valence-band top, the runs put the level (+1/0) at 1.96 eV.", "With the Fermi level at the valence-band top, the formation energy is 4.41 eV at a charge of −1. By these runs that charge is never stable, and in a larger cell the defect may not keep it."]}, "run_times": {"this_property": ["Our DFT code, r²SCAN single point, 5 runs: from 4 s (4 atoms, 256 k-points) to 66 s (72 atoms, 1 k-point, spin-polarised) on 4 vCPUs, summing to 2.8 min.", "Our DFT code, HSE06 single point with band energies (4 atoms, 432 k-points, bands at 4 k-points): 52 s on 16 vCPUs (AMD EPYC).", "Our DFT code, r²SCAN single point with band energies (4 atoms, 432 k-points, bands at 4 k-points): 4 s on 4 vCPUs (AMD EPYC).", "Our DFT code, r²SCAN DFPT Γ-point phonons, permittivity and Born charges with their ground state (4 atoms, 400 k-points, further k-points of its own for the field's response): 33 s on 4 vCPUs (Intel Xeon).", "pydefect, finite-size charge corrections, 7 runs: 3 s each on 4 vCPUs (AMD EPYC), summing to 21 s.", "Its runs, timed or not, include those on the perfect crystal, and any on an element, but not those behind its hull of competing phases."]}}